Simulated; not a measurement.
{"formula": "CaMgTi2O6", "space_group": "R3", "property": "refractive index and optical absorption", "method": {"name": "r²SCAN by independent particles, moved to HSE06's gap, without excitons, local fields, phonons or spin–orbit coupling", "program": "dft", "known_error": "In our tests on 54 crystals with direct gaps over 1.2 eV, it missed the refractive index measured below the gap by 3% on average, while Abbe numbers were about a quarter too high, and absorption near the edge was often only half the measured."}, "notes": ["The onsets share the error of HSE06's gap. In our tests on 35 oxides of early transition metals to which it gave over 4 eV, HSE06's gap was always wider than the measured one, mostly an edge of absorption, by 1.0 eV on average.", "Coordinates of k are in the reciprocal axes of the conventional cell.", "The remaining notes are on the crystal's structure and ground state.", "In a wide-gap oxide of Ti, V, Nb, Ta, Mo or W, the gap in r²SCAN is typically 0 to 15% below the measured edge of absorption, by our tests."], "values": {"refractive_index_at_long_wavelengths": 2.05, "electronic_permittivity": 4.21, "refractive_index_at_589_nm": 2.1, "refractive_index_at_589_nm_by_polarisation": {"across c": 2.15, "along c": 1.99}, "birefringence_at_long_wavelengths": 0.147, "birefringence_at_589_nm": 0.163, "abbe_number": 30, "onset_of_direct_absorption_at_1_per_μm_eV": 5.28, "onset_above_band_gap_eV": 0.02, "onset_of_direct_absorption_at_10_per_μm_eV": 5.36, "direct_absorption_at_589_nm_per_μm": 0, "efficiency_of_an_ideal_solar_cell_0.5_μm_thick_by_direct_absorption_percent": 0.0}, "structure": {"cell": {"a": 5.182, "c": 14.279}, "sites": [["Ca", "3a", 0, 0, 0], ["Mg", "3a", 0, 0, 0.2767], ["Ti", "3a", 0, 0, 0.487], ["Ti", "3a", 0, 0, 0.7812], ["O", "9b", 0.0156, 0.4181, 0.0527], ["O", "9b", 0.0248, 0.6805, 0.5417]], "relaxed_in": "r²SCAN", "starting_structure": "a calculated one, made by putting other elements into a structure from the Materials Project or the Crystallography Open Database and relaxing it with the learned potential PET-OMat"}, "ground_state": {"method": "r²SCAN", "program": "dft", "energy_above_hull_meV_per_atom": 33, "magnetic_order": "none"}, "notes_on_the_results": {"notes": ["Every transition is moved up by 1.27 eV, which makes the least direct gap 5.28 eV, as in HSE06. That is also its band gap, to within 0.02 eV.", "The transition across r²SCAN's least direct gap, at the zone-boundary point k = (0.5, 0, 0.5), is weak: its Kane energy 2|p|²/m is 0.18 eV, as a mean over polarisations (0.26 across c and 0.03 along c). The first transition at that point whose mean Kane energy is 1 eV or more lies 2.62 eV higher. But absorption is strong just above that gap, so the transition across the least direct gap doesn't describe the edge.", "The polarisations' onsets lie close together: their spread, from where one reaches 1 per μm to where all do, is 0.04 eV.", "Up to 12 eV, the mean ε₂, smoothed, has peaks of 6.4 at 6.3 eV and 9.9 at 8.6 eV."]}, "run_times": {"this_property": ["HSE06 single point with band energies (10 atoms, 4×4×4 k-mesh, bands at 2 k-points): 18 s on 16 vCPUs (AMD EPYC).", "r²SCAN single point with independent-particle optics, 2 runs (10 atoms, 196 k-points): 16 s (1 k-point for the optics, 32 empty bands) and 2.7 min (42 empty bands) on 4 vCPUs (AMD EPYC).", "Together these used 17 vCPU-minutes."]}}